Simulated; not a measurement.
{"series": "Responses to fields and strains: Al0.75Sc0.25N with 4 Ga on cation sites, in a cell of 48 formula units, as a film", "what_changes": "the strain", "about": "These values are gathered from the members' own records, and the series may have further members that aren't given here. A pair of members is compared in the methods that have both. The methods disagree on it if two put it in opposite orders, each by more than any stated margin, and it's otherwise too close to tell if one is within that margin. Signs are counted likewise. A percentage is null where the mean size is within the margin. Agreement between methods doesn't show that they're right.", "quantities": [{"quantity": "the wurtzite phase's static permittivity along c", "methods_and_checks": ["DFT, for one domain at 0 K, from structures that the learned potential PET-MAD proposed. Each functional has its own relaxations. Against measurements, the static permittivity of stress-free cells in r²SCAN+rVV10 had errors of −35 to +15% (9 values) in AlN and its alloys."], "members": [{"member": "-3%", "r²SCAN+rVV10": 10.64, "r²SCAN": 10.69, "PBEsol": 11.28, "LDA": 11.04}, {"member": "-2%", "r²SCAN+rVV10": 11.0, "r²SCAN": 11.04, "PBEsol": 11.68, "LDA": 11.43}, {"member": "-1%", "r²SCAN+rVV10": 11.44, "r²SCAN": 11.47, "PBEsol": 12.16, "LDA": 11.91}, {"member": "0%", "r²SCAN+rVV10": 11.97, "r²SCAN": 11.99, "PBEsol": 12.76, "LDA": 12.51}, {"member": "1%", "r²SCAN+rVV10": 12.6, "r²SCAN": 12.6, "PBEsol": 13.49, "LDA": 13.26}, {"member": "2%", "r²SCAN+rVV10": 13.32, "r²SCAN": 13.31, "PBEsol": 14.39, "LDA": 14.16}, {"member": "3%", "r²SCAN+rVV10": 14.16, "r²SCAN": 14.12, "PBEsol": 15.47, "LDA": 15.24}], "agreement": {"margin": 0.05, "all methods": {"on_each_member's_sign": {"agree": 7, "disagree": 0}, "on_each_pair's_order": {"agree": 21, "disagree": 0}}, "r²SCAN against r²SCAN+rVV10": {"on_each_member's_sign": {"agree": 7, "disagree": 0}, "on_each_pair's_order": {"agree": 21, "disagree": 0}, "mean_difference": 0.0129, "mean_absolute_difference_as_percent_of_the_mean_size": 0.2, "mean_absolute_difference_in_changes_between_members_as_percent_of_their_mean_size": 2.4}, "PBEsol against r²SCAN+rVV10": {"on_each_member's_sign": {"agree": 7, "disagree": 0}, "on_each_pair's_order": {"agree": 21, "disagree": 0}, "mean_difference": 0.871, "mean_absolute_difference_as_percent_of_the_mean_size": 7.2, "mean_absolute_difference_in_changes_between_members_as_percent_of_their_mean_size": 18.1}, "LDA against r²SCAN+rVV10": {"on_each_member's_sign": {"agree": 7, "disagree": 0}, "on_each_pair's_order": {"agree": 21, "disagree": 0}, "mean_difference": 0.631, "mean_absolute_difference_as_percent_of_the_mean_size": 5.2, "mean_absolute_difference_in_changes_between_members_as_percent_of_their_mean_size": 18.6}}}, {"quantity": "the wurtzite phase's e33, in C/m²", "methods_and_checks": ["DFT, for one domain at 0 K, from structures that the learned potential PET-MAD proposed. Each functional has its own relaxations. Against measurements, the constants e of stress-free cells in r²SCAN+rVV10 had errors of −13 to +24% (14 values) in AlN and its alloys."], "members": [{"member": "-3%", "r²SCAN+rVV10": 1.29, "r²SCAN": 1.23, "PBEsol": 1.32, "LDA": 1.41}, {"member": "-2%", "r²SCAN+rVV10": 1.55, "r²SCAN": 1.49, "PBEsol": 1.6, "LDA": 1.69}, {"member": "-1%", "r²SCAN+rVV10": 1.83, "r²SCAN": 1.76, "PBEsol": 1.89, "LDA": 2.0}, {"member": "0%", "r²SCAN+rVV10": 2.12, "r²SCAN": 2.05, "PBEsol": 2.21, "LDA": 2.34}, {"member": "1%", "r²SCAN+rVV10": 2.42, "r²SCAN": 2.34, "PBEsol": 2.55, "LDA": 2.69}, {"member": "2%", "r²SCAN+rVV10": 2.73, "r²SCAN": 2.64, "PBEsol": 2.91, "LDA": 3.05}, {"member": "3%", "r²SCAN+rVV10": 3.05, "r²SCAN": 2.95, "PBEsol": 3.29, "LDA": 3.43}], "agreement": {"margin": 0.015, "all methods": {"on_each_member's_sign": {"agree": 7, "disagree": 0}, "on_each_pair's_order": {"agree": 21, "disagree": 0}}, "r²SCAN against r²SCAN+rVV10": {"on_each_member's_sign": {"agree": 7, "disagree": 0}, "on_each_pair's_order": {"agree": 21, "disagree": 0}, "mean_difference": -0.0757, "mean_absolute_difference_as_percent_of_the_mean_size": 3.5, "mean_absolute_difference_in_changes_between_members_as_percent_of_their_mean_size": 2.3}, "PBEsol against r²SCAN+rVV10": {"on_each_member's_sign": {"agree": 7, "disagree": 0}, "on_each_pair's_order": {"agree": 21, "disagree": 0}, "mean_difference": 0.111, "mean_absolute_difference_as_percent_of_the_mean_size": 5.2, "mean_absolute_difference_in_changes_between_members_as_percent_of_their_mean_size": 11.7}, "LDA against r²SCAN+rVV10": {"on_each_member's_sign": {"agree": 7, "disagree": 0}, "on_each_pair's_order": {"agree": 21, "disagree": 0}, "mean_difference": 0.231, "mean_absolute_difference_as_percent_of_the_mean_size": 10.8, "mean_absolute_difference_in_changes_between_members_as_percent_of_their_mean_size": 15.1}}}, {"quantity": "the wurtzite phase's d33 with its plane clamped, in pm/V", "methods_and_checks": ["DFT, for one domain at 0 K, from structures that the learned potential PET-MAD proposed. Each functional has its own relaxations. Against measurements, the constants d of stress-free cells in r²SCAN+rVV10 had errors of −22 to +28% (9 values) in AlN and its alloys."], "members": [{"member": "-3%", "r²SCAN+rVV10": 3.84, "r²SCAN": 3.66, "PBEsol": 4.23, "LDA": 4.33}, {"member": "-2%", "r²SCAN+rVV10": 5.04, "r²SCAN": 4.82, "PBEsol": 5.6, "LDA": 5.73}, {"member": "-1%", "r²SCAN+rVV10": 6.52, "r²SCAN": 6.24, "PBEsol": 7.32, "LDA": 7.49}, {"member": "0%", "r²SCAN+rVV10": 8.32, "r²SCAN": 7.97, "PBEsol": 9.51, "LDA": 9.76}, {"member": "1%", "r²SCAN+rVV10": 10.5, "r²SCAN": 10.06, "PBEsol": 12.31, "LDA": 12.6}, {"member": "2%", "r²SCAN+rVV10": 13.14, "r²SCAN": 12.59, "PBEsol": 15.9, "LDA": 16.22}, {"member": "3%", "r²SCAN+rVV10": 16.51, "r²SCAN": 15.7, "PBEsol": 20.72, "LDA": 21.03}], "agreement": {"margin": 0.05, "all methods": {"on_each_member's_sign": {"agree": 7, "disagree": 0}, "on_each_pair's_order": {"agree": 21, "disagree": 0}}, "r²SCAN against r²SCAN+rVV10": {"on_each_member's_sign": {"agree": 7, "disagree": 0}, "on_each_pair's_order": {"agree": 21, "disagree": 0}, "mean_difference": -0.404, "mean_absolute_difference_as_percent_of_the_mean_size": 4.4, "mean_absolute_difference_in_changes_between_members_as_percent_of_their_mean_size": 4.7}, "PBEsol against r²SCAN+rVV10": {"on_each_member's_sign": {"agree": 7, "disagree": 0}, "on_each_pair's_order": {"agree": 21, "disagree": 0}, "mean_difference": 1.67, "mean_absolute_difference_as_percent_of_the_mean_size": 18.3, "mean_absolute_difference_in_changes_between_members_as_percent_of_their_mean_size": 29.0}, "LDA against r²SCAN+rVV10": {"on_each_member's_sign": {"agree": 7, "disagree": 0}, "on_each_pair's_order": {"agree": 21, "disagree": 0}, "mean_difference": 1.9, "mean_absolute_difference_as_percent_of_the_mean_size": 20.8, "mean_absolute_difference_in_changes_between_members_as_percent_of_their_mean_size": 30.9}}}, {"quantity": "the wurtzite phase's thickness coupling kt², in %", "methods_and_checks": ["DFT, for one domain at 0 K, from structures that the learned potential PET-MAD proposed. Each functional has its own relaxations. Against measurements, the coupling of stress-free cells in r²SCAN+rVV10 had errors of −4 to +94% (7 values) in AlN and its alloys."], "members": [{"member": "-3%", "r²SCAN+rVV10": 5.0, "r²SCAN": 4.5, "PBEsol": 5.3, "LDA": 5.9}, {"member": "-2%", "r²SCAN+rVV10": 7.4, "r²SCAN": 6.8, "PBEsol": 8.0, "LDA": 8.7}, {"member": "-1%", "r²SCAN+rVV10": 10.5, "r²SCAN": 9.7, "PBEsol": 11.4, "LDA": 12.4}, {"member": "0%", "r²SCAN+rVV10": 14.3, "r²SCAN": 13.3, "PBEsol": 15.7, "LDA": 17.1}, {"member": "1%", "r²SCAN+rVV10": 18.6, "r²SCAN": 17.4, "PBEsol": 20.8, "LDA": 22.4}, {"member": "2%", "r²SCAN+rVV10": 23.3, "r²SCAN": 22.0, "PBEsol": 26.7, "LDA": 28.3}, {"member": "3%", "r²SCAN+rVV10": 28.7, "r²SCAN": 27.0, "PBEsol": 33.3, "LDA": 34.9}], "agreement": {"margin": 0.15, "all methods": {"on_each_member's_sign": {"agree": 7, "disagree": 0}, "on_each_pair's_order": {"agree": 21, "disagree": 0}}, "r²SCAN against r²SCAN+rVV10": {"on_each_member's_sign": {"agree": 7, "disagree": 0}, "on_each_pair's_order": {"agree": 21, "disagree": 0}, "mean_difference": -1.01, "mean_absolute_difference_as_percent_of_the_mean_size": 6.6, "mean_absolute_difference_in_changes_between_members_as_percent_of_their_mean_size": 4.9}, "PBEsol against r²SCAN+rVV10": {"on_each_member's_sign": {"agree": 7, "disagree": 0}, "on_each_pair's_order": {"agree": 21, "disagree": 0}, "mean_difference": 1.91, "mean_absolute_difference_as_percent_of_the_mean_size": 12.4, "mean_absolute_difference_in_changes_between_members_as_percent_of_their_mean_size": 17.8}, "LDA against r²SCAN+rVV10": {"on_each_member's_sign": {"agree": 7, "disagree": 0}, "on_each_pair's_order": {"agree": 21, "disagree": 0}, "mean_difference": 3.13, "mean_absolute_difference_as_percent_of_the_mean_size": 20.3, "mean_absolute_difference_in_changes_between_members_as_percent_of_their_mean_size": 22.7}}}, {"quantity": "the wurtzite phase's C33, in GPa", "methods_and_checks": ["DFT, for one domain at 0 K, from structures that the learned potential PET-MAD proposed. Each functional has its own relaxations. Against measurements, the stiffness of stress-free cells in r²SCAN+rVV10 had errors of −16 to +14% (19 values) in AlN and its alloys."], "members": [{"member": "-3%", "r²SCAN+rVV10": 335.0, "r²SCAN": 335.0, "PBEsol": 312.0, "LDA": 325.0}, {"member": "-2%", "r²SCAN+rVV10": 308.0, "r²SCAN": 308.0, "PBEsol": 285.0, "LDA": 296.0}, {"member": "-1%", "r²SCAN+rVV10": 281.0, "r²SCAN": 282.0, "PBEsol": 259.0, "LDA": 267.0}, {"member": "0%", "r²SCAN+rVV10": 255.0, "r²SCAN": 257.0, "PBEsol": 232.0, "LDA": 239.0}, {"member": "1%", "r²SCAN+rVV10": 231.0, "r²SCAN": 233.0, "PBEsol": 207.0, "LDA": 213.0}, {"member": "2%", "r²SCAN+rVV10": 208.0, "r²SCAN": 210.0, "PBEsol": 183.0, "LDA": 188.0}, {"member": "3%", "r²SCAN+rVV10": 185.0, "r²SCAN": 188.0, "PBEsol": 159.0, "LDA": 163.0}], "agreement": {"margin": 1.5, "all methods": {"on_each_member's_sign": {"agree": 7, "disagree": 0}, "on_each_pair's_order": {"agree": 21, "disagree": 0}}, "r²SCAN against r²SCAN+rVV10": {"on_each_member's_sign": {"agree": 7, "disagree": 0}, "on_each_pair's_order": {"agree": 21, "disagree": 0}, "mean_difference": 1.43, "mean_absolute_difference_as_percent_of_the_mean_size": 0.6, "mean_absolute_difference_in_changes_between_members_as_percent_of_their_mean_size": 2.0}, "PBEsol against r²SCAN+rVV10": {"on_each_member's_sign": {"agree": 7, "disagree": 0}, "on_each_pair's_order": {"agree": 21, "disagree": 0}, "mean_difference": -23.7, "mean_absolute_difference_as_percent_of_the_mean_size": 9.2, "mean_absolute_difference_in_changes_between_members_as_percent_of_their_mean_size": 2.4}, "LDA against r²SCAN+rVV10": {"on_each_member's_sign": {"agree": 7, "disagree": 0}, "on_each_pair's_order": {"agree": 21, "disagree": 0}, "mean_difference": -16.0, "mean_absolute_difference_as_percent_of_the_mean_size": 6.2, "mean_absolute_difference_in_changes_between_members_as_percent_of_their_mean_size": 8.0}}}]}